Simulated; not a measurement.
{"series": "Layers of Rh*, on the faces of conductors", "what_changes": "the face", "about": "These values are gathered from the members' own records, and the series may have further members that aren't given here. A pair of members is compared in the methods that have both. The methods disagree on it if two put it in opposite orders, each by more than any stated margin, and it's otherwise too close to tell if one is within that margin. Signs are counted likewise. A percentage is null where the mean size is within the margin. Agreement between methods doesn't show that they're right.", "quantities": [{"quantity": "the rise in the mean energy of a copy from a lone one to 5 a nm², with the layer's energy taken as linear between the calculated counts, in eV", "methods_and_checks": ["Plane-wave PAW DFT. rev-vdW-DF2 made the structures and vibrations, from starts that learned potentials proposed, and r²SCAN+rVV10, optB88-vdW and RPBE are single points on those structures. optB88-vdW is close kin to rev-vdW-DF2, so their agreement shows little. RPBE has no dispersion, so it binds large fragments too weakly, to the slab and to each other. A star marks what is adsorbed. Energies are electronic, with no zero-point energy unless they say so. PET-MAD ran with D3 dispersion. Each layer is the lowest that was found with every copy whole and touching the slab, and with no atom of the slab over about 1.8 Å from its site. It has to repeat with the cell, so an order that doesn't fit is missed. Copies may not come within bonding distance, of about 1.25 single bonds, except by metal, Si or B atoms, or as bare P. Nothing here tests a layer against breaking up, or against a compound of the film. Against the 7 densest layers seen in vacuum on Ru and Rh, the mean absolute error was 0.10 of a layer (17% of the mean size) in rev-vdW-DF2, 0.14 (23%) in r²SCAN+rVV10, 0.10 (17%) in optB88-vdW and 0.08 (14%) in RPBE. Ours end where one more molecule binds by under 30 kT, partly at assumed temperatures, and Cl's and Br's were 56% and 31% too dense in rev-vdW-DF2, though slow sticking may limit the measured ones. Against 2 measured falls of binding with coverage on Ru, the mean absolute error was 0.18 eV (41% of the mean size) in rev-vdW-DF2, 0.15 (34%) in r²SCAN+rVV10, 0.18 (40%) in optB88-vdW and 0.07 (16%) in RPBE. So rev-vdW-DF2 met our pass mark (20% in the layers, and 0.2 eV and 50% in the falls). No measured case was of a large ligand, or on Mo or a compound."], "members": [{"member": "MnP-type RhSi(011)", "note": "Its own record lists doubts.", "rev-vdW-DF2": -0.22, "r²SCAN+rVV10": -0.26, "optB88-vdW": -0.2, "RPBE": -0.21}, {"member": "Rh(100)", "rev-vdW-DF2": -0.47, "r²SCAN+rVV10": -0.49, "optB88-vdW": -0.43, "RPBE": -0.38}, {"member": "Rh(111)", "rev-vdW-DF2": -0.72, "r²SCAN+rVV10": -0.74, "optB88-vdW": -0.69, "RPBE": -0.65}, {"member": "Rh(211)", "rev-vdW-DF2": -0.36, "r²SCAN+rVV10": -0.35, "optB88-vdW": -0.34, "RPBE": -0.3}, {"member": "RhAl(110)", "rev-vdW-DF2": -0.22, "r²SCAN+rVV10": -0.23, "optB88-vdW": -0.18, "RPBE": -0.15}], "agreement": {"margin": 0.03, "all methods but RPBE": {"on_each_member's_sign": {"agree": 5, "disagree": 0}, "on_each_pair's_order": {"agree": 9, "disagree": 0, "too_close_to_tell": 1}}, "all methods": {"on_each_member's_sign": {"agree": 5, "disagree": 0}, "on_each_pair's_order": {"agree": 9, "disagree": 0, "too_close_to_tell": 1}}, "r²SCAN+rVV10 against rev-vdW-DF2": {"on_each_member's_sign": {"agree": 5, "disagree": 0}, "on_each_pair's_order": {"agree": 9, "disagree": 0, "too_close_to_tell": 1}, "mean_difference": -0.016, "mean_absolute_difference_as_percent_of_the_mean_size": 5.0, "mean_absolute_difference_in_changes_between_members_as_percent_of_their_mean_size": 8.8}, "optB88-vdW against rev-vdW-DF2": {"on_each_member's_sign": {"agree": 5, "disagree": 0}, "on_each_pair's_order": {"agree": 9, "disagree": 0, "too_close_to_tell": 1}, "mean_difference": 0.03, "mean_absolute_difference_as_percent_of_the_mean_size": 7.5, "mean_absolute_difference_in_changes_between_members_as_percent_of_their_mean_size": 4.8}, "RPBE against rev-vdW-DF2": {"on_each_member's_sign": {"agree": 5, "disagree": 0}, "on_each_pair's_order": {"agree": 9, "disagree": 0, "too_close_to_tell": 1}, "mean_difference": 0.06, "mean_absolute_difference_as_percent_of_the_mean_size": 15.1, "mean_absolute_difference_in_changes_between_members_as_percent_of_their_mean_size": 13.6}}}]}